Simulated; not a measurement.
{"film": "amorphous In–Zn oxide (In:Zn = 5:1)", "defect": "an oxygen vacancy", "series": "Oxygen vacancies in amorphous In–Zn oxide (In:Zn = 5:1), from site to site", "method": "Plane-wave PAW DFT in our DFT code, at the one k-point (¼, ¼, ¼) and at the film's own fixed lattice. r²SCAN found the structures, with the middle of a smooth cutoff at 330 eV in the searches and then at 540 eV. HSE06, DD-PBE0 and HISS are single points at those structures, at 510 eV. DD-PBE0 has 1/ε∞ = 0.244 of exact exchange, by the film's calculated ε∞, and HISS is a double range-separated hybrid. An even number of electrons was relaxed without spin, and then tested for a lower magnetic state in r²SCAN, but in the hybrids only at saddles with a narrow gap. \"HSE06, relaxed\" is no single point, but has each structure converged again in HSE06. At each charge DFT relaxed starting structures about the site, and for a full shell that stayed there a learned potential proposed more. The lowest form at the site was taken, which needn't be the lowest in the cell. Where hops were searched, it then settled, step by step, into any lower minimum that it reaches with its electrons kept, either over less than 0.2 eV or, if that minimum is no hop away, by a way no higher than its lowest hop. Values are for the settled form unless they say otherwise. A vacancy lies at that O site of the perfect film which is left over when all O are matched to those by the least movement, so it can move while trapped electrons stay on some of the same metals. An ionised one often settles at another site, and its main level then includes that move. Annealing, which wasn't done, would let an ionised one find lower sites and the glass close up further about it, and so raise its levels. A formation energy has the Fermi level at the conduction edge, counts O from ½O₂ and H from ½H₂ at rest, and has Kumagai and Oba's correction for a charge's images. A level (q/q′) is the Fermi level at which those charges tie. Levels are counted from the same method's conduction edge in the perfect cell, with its atoms at rest, so a negative one is in the gap and a positive one in the band. That edge is at Γ, from a 2×2×2 mesh. Electrons that spread over more than a quarter of the atoms are the band's, and give no value. Atoms' shares and charges, lengths and harmonic wavenumbers are r²SCAN's. A free energy adds the ideal gas and three modes for each atom that comes or goes, and no other change in the film's vibrations or edges. To see whether the glass itself had relaxed, each full shell's form was undone, with any missing O put back in the best of up to 25 holes. A form one hop away wasn't, and may include such a gain. It's the end of one of the lowest few hops, and others may end lower. In, Ga and Zn count as bonded to O within 2.65, 2.35 and 2.5 Å, and to H within 2.45, 2.2 and 2.25. A bond to O is broken or made if it passes that by 0.15 Å on both sides. Coordinates are in Å from the O, the vacant site, the H or the middle of two H.", "film's_making": "The film is modelled by 7 cubic, periodic and stoichiometric cells of 174 atoms, with no surface and no hydrogen of their own. A learned potential cooled each from a melt, at 30 K/ps from 1,900 to 700 K, at no pressure. Most compositions were cooled more slowly, but those like this one then tend to crystallise. 1 more of this film's cells was dropped for beginning to crystallise. r²SCAN relaxed the cells to zero pressure, though a cube keeps a shear stress of about 1 GPa, and aged them: it put a vacancy (neutral, and +2) or a proton at each O, or a hydride beside each metal atom, relaxed, undid that and relaxed again, and kept any form that was over 0.04 eV lower with no O–O or metal–metal bond. A wider search can still find lower ones. A sputtered or ALD film isn't made so, and its structure may differ.", "known_errors": "At 34 sites r²SCAN's search was repeated with twice the effort and another seed. Of their 60 forms, 49 kept their energy within 0.05 eV. Seven came out lower, by up to 0.4 eV (about 30% of r²SCAN's gap), and four higher, by up to 0.75. Forms in five compositions were relaxed again in cells eight times as large, in r²SCAN at the lower cutoff and with no new search. Some bare vacancies then gave their electrons to the band, and fell by 0.4 to 1.5 eV (30% of r²SCAN's gap or more), so the small cell can hold forms that a film wouldn't. They were all three neutral ones whose filled level lay within 0.3 eV of the conduction edge, three of 13 from there to 0.7, and seven of nine at +1 within 0.6, but none of 13 deeper forms. With electrons kept at the defect, 39 levels moved by 0.05 eV (root mean square; 4% of that gap), and 81 formation energies by 0.06, but 20 others, in which more than five atoms move over 0.5 Å, by 0.18 (15%). At the same structures, 16 r²SCAN levels differed in VASP by 0.04 eV, and 40 formation energies by 0.07 (root mean squares; 3 and 5% of the gap). From each method's conduction edge, 29 levels lay on average 0.57 eV higher in r²SCAN than in the RPA with G₀W₀'s edge, and 0.40 higher in HSE06 (19 and 14% of G₀W₀'s gap). DD-PBE0's and HISS's differed from the RPA's by 2 and 5% of it (root mean squares), though their gaps are 17% wider. Where the ionised vacancy barely stays at its site, how far it settles depends on the search. ", "lab_check": "We found no measured thermodynamic level or formation energy of this defect in an amorphous film, so those and their trends with composition are unchecked. In crystalline ZnO, each method makes the vacancy deep, with no stable +1 charge, as is observed. Its filled level's depth there was 32% (1.0 eV) less than its absorption peak's energy in HSE06, which misses our bar of 0.8 eV, and 9 to 11% less in DD-PBE0 and HISS. With no bar set, 53 neutral vacancies' filled levels in amorphous InGaZnO₄ were compared with the mean optical depths of states in two sorts of transistor, which were put down to vacancies only by comparison with DFT. On average HSE06's were 17 and 31% too shallow, DD-PBE0's 36 and 13% too deep, and HISS's within 15%. HSE06's gap of amorphous InGaZnO₄ is 21% under measured ones, and DD-PBE0's and HISS's are 8 to 9% over.", "cell": {"atoms": "In60 Zn12 O102", "side_Å": 13.24, "film's_density_g/cm³": 6.63}, "site": "cell 5, site 143 (In2Zn2), an O that was chosen at random, apart from its cell's others", "that_O_in_the_perfect_film": {"its_metals_(and_how_many_O_each_has)": "Zn at 1.97 Å (4 O), Zn at 2.01 Å (4 O), In at 2.16 Å (5 O), In at 2.18 Å (6 O)", "Bader_charge_e": -1.29, "electron's_potential_energy_over_the_mean_at_O_eV": -0.07, "atoms_within_3.5_Å_xyz": "O 0.00 0.00 0.00; Zn 1.49 0.85 0.96; Zn -0.54 1.19 -1.53; In -1.31 -1.22 1.22; In 0.95 -1.58 -1.16; O 0.30 -0.01 -2.77; O -0.51 -2.78 0.03; O 0.64 2.17 2.06; O -0.31 -0.74 2.97; O 2.82 -0.66 -1.27; O -2.44 1.69 -1.44; O 2.64 -0.51 1.92; O -2.30 -1.50 -1.95; O 2.75 1.97 -0.31; O -3.31 -0.30 1.06"}, "cell's_gap_eV": {"r²SCAN": 0.74, "HSE06": 1.79, "DD-PBE0": 2.41, "HISS": 2.68, "HSE06, relaxed": 1.85}, "calculated_static_permittivity_in_the_correction": 15.4, "charges": [{"charge": "+2", "starting_structures": "29", "film's_change": {"furthest_move": "O by 0.85 Å", "move_over_0.5_Å": "2 O and 2 Zn", "bonds_broken": "1 Zn–O", "bonds_made": "1 In–O and 2 Zn–O"}, "atoms_within_3.5_Å_xyz": "Zn 1.94 0.87 0.84; In -1.39 -1.43 1.36; In 1.09 -1.75 -1.30; O -0.39 -2.60 0.01; O 0.34 -0.12 -2.64; O 2.54 -0.37 -0.84; Zn -0.56 1.46 -2.23; O 0.72 2.02 1.79; O -0.23 -0.69 2.83; O -2.37 1.67 -1.46; O 2.64 -0.64 1.93; O -3.17 -0.35 1.02; O -2.29 -1.53 -1.96", "formation_energy_eV": {"r²SCAN": 2.61, "HSE06": 2.73, "DD-PBE0": 3.29, "HISS": 3.84, "HSE06, relaxed": 2.79}, "of_which_the_images'_correction_in_r²SCAN_eV": 0.37, "a_lower_form_one_hop_away": {"hop": "the vacancy moves", "barrier_in_r²SCAN_eV": 0.36, "formation_energy_eV": {"r²SCAN": 1.73, "HSE06": 1.67, "DD-PBE0": 2.24, "HISS": 2.56, "HSE06, relaxed": 1.75}}}, {"charge": "+1", "starting_structures": "3, of which 3 gave electrons to the conduction band", "no_form": "r²SCAN found none here, and the hybrids weren't tried."}, {"charge": "0", "starting_structures": "33, of which 25 gave electrons to the conduction band", "trapped_electrons": {"of_the_highest_filled_level": "In with 3 O has 20% (and gains 0.75 e), Zn with 3 O has 11% (and gains 0.25 e)", "closest_of_those_metals": "In–Zn at 2.90 Å, against 3.49 in the perfect film"}, "film's_change": {"furthest_move": "Zn by 0.65 Å", "move_over_0.5_Å": "1 Zn, 1 In and 1 O", "bonds_broken": "1 In–O", "bonds_made": "1 In–O and 1 Zn–O"}, "atoms_within_3.5_Å_xyz": "In -1.01 -0.70 0.97; Zn 1.48 0.78 0.83; In 0.98 -1.61 -1.15; Zn -0.61 1.42 -2.16; O -0.54 -2.65 0.11; O 0.33 -0.09 -2.70; O 0.54 2.06 1.96; O 2.79 -0.60 -1.17; O -0.45 -0.84 3.00; O 2.59 -0.54 1.91; O -2.43 1.71 -1.48; O -3.17 -0.28 1.05; O 2.71 1.98 -0.29; O -2.29 -1.49 -1.97", "trapped_electrons'_Kohn–Sham_level_eV": {"r²SCAN": -0.16, "HSE06": -0.6, "DD-PBE0": -1.2, "HISS": -1.05, "HSE06, relaxed": -0.77}, "formation_energy_eV": {"r²SCAN": 4.13, "HSE06": 4.01, "DD-PBE0": 4.01, "HISS": 4.63, "HSE06, relaxed": 4.01}}], "level_(+2/0)_from_the_conduction_edge_eV": {"r²SCAN": 0.76, "HSE06": 0.64, "DD-PBE0": 0.36, "HISS": 0.4, "HSE06, relaxed": 0.61}, "that_level_with_the_lower_forms_one_hop_away_eV": {"r²SCAN": 1.2, "HSE06": 1.17, "DD-PBE0": 0.89, "HISS": 1.04, "HSE06, relaxed": 1.13}, "stable_charge_at_the_conduction_edge,_before_any_hop": {"r²SCAN": "+2", "HSE06": "+2", "DD-PBE0": "+2", "HISS": "+2", "HSE06, relaxed": "+2"}, "those_methods_agree_on_it": true, "notes": ["At charge 0, in r²SCAN, the highest filled level lies over the conduction edge or within 0.3 eV of it, so in a larger cell the band may take its electrons.", "At charge 0, r²SCAN's search found a way under 0.2 eV high on which it gives electrons to the conduction band."], "note_on_the_runs": "A run of rough relaxations has up to four, with the time of all and the steps of the longest.", "run_times": ["rough r²SCAN relaxations of a search, in our DFT code, 29 runs (173 to 174 atoms): 72 to 1,193 s each on 8 vCPUs (AMD EPYC, Intel Xeon).", "relaxations with a learned potential, and not DFT, 2 runs (173 atoms): 8 s each on one shared H100.", "r²SCAN relaxation and single point, in our DFT code, 4 runs (173 to 174 atoms): 187 to 308 s each on 8 vCPUs (AMD EPYC).", "single points in HSE06, DD-PBE0, HISS, with the search for lower states, in our DFT code, 3 runs (173 to 174 atoms): 38 to 54 s each on one H200.", "HSE06 relaxation and single point, in our DFT code, 3 runs (173 to 174 atoms): 20 to 22 s each on one H200.", "the molecule O₂ in each method, in our DFT code (2 atoms): 76 s on one H200.", "r²SCAN force constants by finite differences, in our DFT code (174 atoms): 167 s on 8 vCPUs (AMD EPYC).", "single points in r²SCAN, HSE06, DD-PBE0, HISS, with the search for lower states, in our DFT code (174 atoms): 153 s on one H200.", "single points in HSE06, with the search for lower states, in our DFT code (174 atoms): 43 s on one H200."]}